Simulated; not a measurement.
{"formula": "Mg3IrCu2In3", "space_group": "P-62m", "property": "optical response and colour of a metal", "method": {"name": "r²SCAN", "program": "dft", "known_error": "In our tests on 21 metals, its reflectance near 633 nm missed the measured one by 4 percentage points in the median, but by 19 to 28 in copper, TiN and AuAl₂, and in an earlier test by 38 in VN."}, "notes": ["The spectrum is that of independent particles, without local fields or spin–orbit coupling. The free electrons' damping isn't calculated, but taken as 0.1 eV. The transitions between bands are smeared by 0.1 eV, and their lifetimes, which would smooth peaks and dips, are left out.", "A reflectance is a flat surface's at normal incidence, and the colour is that of its mirror reflection in daylight. They and ε are means over polarisations. The film is free-standing and has that mean ε, and the sunlight is AM1.5G. The sphere is far smaller than the wavelength, and a value for a range is a mean over photon energy.", "r²SCAN puts the filled d bands of Cu too high, so any transitions from them begin too low, in a true metal by some tenths of an eV.", "The lowest plasmon is taken as the first energy at which ε₁ rises through zero with an ε₂ under 2, or under 5 if that zero is sharp. The strongest peak of energy loss can lie far higher. Over 8 eV ε₁ often grazes zero, so the plasmon can be many eV wide, and another zero could have counted. Its energy hasn't been tested against measurement."], "values": {"unscreened_plasma_energy_of_free_electrons_eV": 5.04, "least_unscreened_plasma_energy_over_polarisations_eV": 4.29, "polarisation_of_plasmon_and_onset": "across c", "lowest_plasmon_eV": 12.57, "interband_onset_eV": null, "reflectance_percent": {"450 nm": 64, "550 nm": 69, "633 nm": 67, "650 nm": 68}, "permittivity_at_633_nm": {"ε1": -15, "ε2": 24}, "interband_ε2": {"0.5 eV": 80, "0.75 eV": 86, "1 eV": 62, "1.25 eV": 50, "1.5 eV": 34, "2 eV": 23, "3 eV": 13, "5 eV": 4.5}, "plasmonic_quality_−ε1/ε2_at_633_nm": 0.64, "colour_CIELAB": {"L*": 86, "a*": 0, "b*": 4, "C*": 4}, "sunlight_absorbed_by_an_opaque_piece_percent": 29, "daylight_through_a_10_nm_film_percent": 21, "width_of_hyperbolic_range_eV": 0.0, "absorption_of_a_small_sphere_in_water_um2_per_um3": {"400 to 700 nm": 14, "700 to 1350 nm": 3.1}, "mean_interband_ε2_from_800_to_2500_nm": 62}, "structure": {"cell": {"a": 7.647, "c": 3.185}, "sites": [["Mg", "3f", 0.2761, 0, 0], ["Ir", "1b", 0, 0, 0.5], ["Cu", "2c", "1/3", "2/3", 0], ["In", "3g", 0.6243, 0, 0.5]], "relaxed_in": "r²SCAN", "starting_structure": "a calculated one from the Alexandria database"}, "ground_state": {"method": "r²SCAN", "program": "dft", "energy_above_hull_meV_per_atom": 73, "magnetic_order": "none"}, "notes_on_the_results": {"notes": ["The free electrons' plasma energy is 5.04 eV (5.4 across c and 4.3 along c). The plasmon is given for light polarised across c, where the crystal conducts best. With the transitions between bands, the lowest plasmon lies at 12.57 eV, where that polarisation's ε₁ rises through zero and ε₂, with the free electrons' part, is 0.79.", "For light polarised across c, the ε₂ of the transitions between bands is already over 1 at 0.3 eV, the lowest energy that is looked at, so no onset is given. A clear window, in which it stays under 1 just above the plasmon, is looked for only where the plasmon lies under 5 eV.", "At 633 nm, by axis, ε is −7.5 + 18i across c and −31 + 35i along c. Depending on the polarisation, it reflects 61% across c and 79% along c, a contrast of 18 points.", "The absorption of a small sphere of it in water has no strong, clear peak between 0.5 and 5 eV, but rises to 104 μm² per μm³ by 5 eV. The sphere's plasmon needs ε₁ near −3.5 and a small ε₂.", "From 0.52 eV to 0.86 eV, ε₁ is negative for one polarisation and positive for another, and that is the widest of several such stretches. But to count as hyperbolic it has to be larger in size than ε₂ in both, and no such range is 0.05 eV wide. Within that stretch it comes nearest at 0.68 eV, where ε is −25 + 87i across c and 14 + 93i along c."]}, "run_times": {"this_property": ["r²SCAN single point with independent-particle optics (9 atoms, 504 k-points, 118 bands, k·p interpolation between the k-points): 2.4 min on 4 vCPUs (Intel Xeon)."]}}